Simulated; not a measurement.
{"formula": "YNiP", "space_group": "P6_3/mmc", "property": "surface energy and work function", "of": {"face": "(0 0 0 1)", "termination": "half a plane of Y, with NiP at 1.94 Å beneath it as cut"}, "method": {"name": "r²SCAN on a slab", "program": "dft", "known_error": "In our r²SCAN tests, work functions were 0.2 eV too low on average and up to 0.7 (37 faces of 16 crystals), and five elements' mean surface energies within 21% of measurement; compounds' are untested."}, "notes": ["The slab has no spin, so any moment that Ni would take up at the face is left out.", "The surface stress is rough: in our test on one face of a metal, it went from 0.8 to 1.9 N/m with the mesh and the thickness.", "The cut leaves half of one plane on each side, and a face that ends in a whole plane can have very different values.", "The cut breaks 23.1 Y–Ni (2.93 Å) and 23.1 Y–P (2.98 Å) bonds per nm², for the two new faces together.", "The slab is bare and stoichiometric. A learned potential (PET-OMat) chose its cut and starting positions, from which r²SCAN relaxed it. A reconstruction may have been missed, and no other thickness was tried."], "values": {"surface_energy_J_per_m2": 1.95, "work_function_eV": 2.63, "tensile_surface_stress_averaged_over_directions_N_per_m": -0.2, "outer_atoms_move_out_from_slab_middle_A": {"Y": -0.34}}, "structure": {"cell": {"a": 3.87, "c": 15.585}, "sites": [["Y", "2a", 0, 0, 0], ["Y", "2b", 0, 0, 0.25], ["Ni", "4f", "1/3", "2/3", 0.128], ["P", "4f", "1/3", "2/3", 0.6231]], "relaxed_in": "r²SCAN", "starting_structure": "a calculated one from the Materials Project", "slab": {"atoms": 24, "thickness_A": 15.6, "surface_cell": {"a": 3.87, "b": 6.7, "gamma": 90.0}}}, "ground_state": {"method": "r²SCAN", "program": "dft", "energy_above_hull_meV_per_atom": 0, "magnetic_order": "none"}, "notes_on_the_results": {"notes": ["Another cut of this face gives 1.9 J/m², as the mean of its two sides."]}, "run_times": {"this_property": ["The learned potential PET-OMat, first guess at the structure, which DFT may not use (12 atoms): 12 s on 4 vCPUs (AMD EPYC).", "The learned potential PET-OMat, screening and relaxations of candidate slabs, 3 runs (at most 112 atoms): from 38 s (1 face) to 2.5 min (14 faces) on 16 vCPUs (AMD EPYC), summing to 4.1 min.", "r²SCAN relaxation in a fixed cell, 5 runs (cell with vacuum): from 11 s (12 atoms, 100 k-points, 5 steps) to 95 s (48 atoms, 30 k-points, 5 steps) on 16 vCPUs (AMD EPYC), summing to 5.3 min.", "r²SCAN single point, 7 runs: from 32 s (12 atoms, 1,120 k-points) to 98 s (48 atoms, 56 k-points, cell with vacuum) on 16 vCPUs (AMD EPYC), summing to 7.8 min.", "r²SCAN single point, 2 runs (12 atoms): 23 s (980 k-points) and 28 s (196 k-points, cell with vacuum) on 4 vCPUs (AMD EPYC).", "Together these used 4.6 vCPU-hours.", "These runs were for 5 cuts of its faces together."]}}